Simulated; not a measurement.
{"formula": "Sc2AuSn", "space_group": "I4/mmm", "property": "orbital make-up of the electronic states", "method": {"name": "r²SCAN, with Löwdin's projections of the states", "program": "our DFT code", "known_error": "In our tests on 61 crystals, our DFT code and VASP agreed within 0.05 eV on a centre and 1 point on a share nine times in ten, but another choice of orbitals often changes a share by 10 to 60% of itself, and typically moves a centre by 0.1 eV, or by 0.3 for an early metal's d and 0.7 for a metal's p."}, "notes": ["Our DFT code projects the states on free atoms' orbitals, made orthogonal by Löwdin's method, and our own script averages over energy, so counts and shares are approximate.", "A shell's centre is the mean energy of the middle 80% of its filled states, over all its element's atoms, and its marks are the means around their 10% and 90% points. Its count includes its share of the bonds, so a formally empty shell has one too.", "Energies are from the Fermi level, and states are counted down to −12 eV, or −17 for Sc 3d, Sn 5s and Sn 5p. A shell may have gaps between its marks, so its centre is a mean and needn't be a level. Weight in a distant band can pull a mark far out, and the centre too.", "Densities of states are of both spins, and are converged to about 5%, except beside narrow peaks and in dips. Those at the Fermi level are averaged over about 0.1 eV, so beside a steep edge they take in its tail.", "The rest of the states lies in shells that aren't named, such as most elements' outer s, or in no orbital, as between the atoms. Most metals' empty p shells aren't projected on, so their neighbours' counts and shares take in part of that weight.", "The d shell of Sc is wide enough to take in part of the neighbours' states, so its weight in the filled states and at the Fermi level can be too high.", "These states are calculated without spin–orbit coupling, which would split Au 5d and Sn 5p."], "caution": "The crystal's structure or ground state is in some doubt; see the notes after the results.", "values": {"filled_shells": {"Sc 3d": {"electrons_per_atom": 1.9, "centre_eV": -1.81, "lower_mark_eV": -5.5, "upper_mark_eV": -0.2}, "Au 5d": {"electrons_per_atom": 9.6, "centre_eV": -4.96, "lower_mark_eV": -5.4, "upper_mark_eV": -3.8}, "Sn 5s": {"electrons_per_atom": 1.4, "centre_eV": -7.9, "lower_mark_eV": -9.1, "upper_mark_eV": -3.7}, "Sn 5p": {"electrons_per_atom": 3.3, "centre_eV": -2.89, "lower_mark_eV": -5.6, "upper_mark_eV": -0.9}}, "states_at_the_fermi_level_per_eV_per_atom": 0.63, "mean_states_per_eV_per_atom_in_ranges_from_the_fermi_level": {"−1.5 to 0 eV": 0.57, "−0.3 to 0 eV": 0.78, "0 to 0.3 eV": 0.52, "0 to 1.5 eV": 0.73}, "shares_at_the_fermi_level_percent": {"Sc 3d": 73, "Sn 5p": 11, "Au 5d": 5, "Sn 5s": 1, "the rest": 12}, "states_at_the_fermi_level_per_eV_per_atom_of_its_element": {"Sc 3d": 0.92, "Au 5d": 0.11, "Sn 5s": 0.014, "Sn 5p": 0.27}}, "structure": {"cell": {"a": 4.469, "c": 8.234}, "sites": [["Sc", "4d", 0, 0.5, 0.25], ["Au", "2a", 0, 0, 0], ["Sn", "2b", 0, 0, 0.5]], "relaxed_in": "r²SCAN", "starting_structure": "a calculated one from the Alexandria database"}, "ground_state": {"method": "r²SCAN", "program": "our DFT code", "energy_above_hull_meV_per_atom": 107, "magnetic_order": "antiferromagnetic", "kind_of_order_is_decided_in_this_method": false}, "notes_on_the_results": {"notes": ["Within 1.5 eV of the Fermi level the density of states, per eV and atom and averaged over about 0.1 eV, is highest (1.03) at +0.80 eV. Within 1.5 eV of the Fermi level it is lowest (0.32) at the lower end of that range.", "The remaining notes are on the crystal's structure and ground state.", "The magnetic order is undecided, since the lowest states are too close to rank with confidence. DFT often gives a metal weak moments that the real one lacks, so this one's may not be real."]}, "run_times": {"this_property": ["Our DFT code, r²SCAN single point with density of states (8 atoms, 320 k-points, 1,800-point k-mesh for the density of states, spin-polarised): 27 s on 16 vCPUs (Intel Xeon)."]}}